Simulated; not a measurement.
{"formula": "Rb2Sn(PO4)2", "space_group": "P-3", "property": "spin–orbit splittings at the band edges", "method": {"name": "r²SCAN with spin–orbit coupling", "program": "dft", "known_error": "In our tests on 11 semiconductors with no atom heavier than tellurium, r²SCAN's split-off energies were typically 5% under the measured ones (in Carrier and Wei, arXiv:cond-mat/0403409), while its gaps are usually too narrow, and its spin splittings have had only one test against measurement (Sakano et al., arXiv:1205.3005)."}, "notes": ["The bands, and so the gap, were made self-consistent with spin–orbit coupling, with no atom moved.", "The crystal has an inversion, which with time reversal keeps every level twofold, so no band's spins are split.", "The remaining notes are on the crystal's structure and ground state.", "The gap in r²SCAN is typically 20 to 30% too narrow, by our tests."], "structure": {"cell": {"a": 5.064, "c": 9.452}, "sites": [["Rb", "2d", "1/3", "2/3", 0.3574], ["Sn", "1a", 0, 0, 0], ["P", "2d", "1/3", "2/3", 0.82], ["O", "2d", "1/3", "2/3", 0.6594], ["O", "6g", 0.0715, 0.3566, 0.8733]], "relaxed_in": "r²SCAN", "starting_structure": "a calculated one from the Open Quantum Materials Database"}, "values": {"r²SCAN_gap_without_the_coupling_eV": 4.74, "r²SCAN_gap_with_the_coupling_eV": 4.73, "valence_top_at": "A", "conduction_bottom_at": "Γ", "valence_spin_splitting_meV": 0, "valence_spin_splitting_coefficient_α_eV_Å": 0, "conduction_spin_splitting_meV": 0, "conduction_spin_splitting_coefficient_α_eV_Å": 0}, "ground_state": {"method": "r²SCAN", "program": "dft", "energy_above_hull_meV_per_atom": 0, "magnetic_order": "none"}, "notes_on_the_results": {"notes": ["Without the coupling, neither edge is a threefold level that lies clear of the other bands, so no split-off energy is given."]}, "run_times": {"this_property": ["r²SCAN+SOC single point with band energies (13 atoms, 48 k-points, with a search for the band edges over many further k-points): 8 s on 16 vCPUs (AMD EPYC)."]}}